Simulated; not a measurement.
{"formula": "BaEu2PtO5", "space_group": "P-4b2", "property": "band gap", "method": {"name": "HSE06, without phonons or spin–orbit coupling", "program": "dft", "known_error": "We have no test on trivalent europium, whose empty 4f level may set the gap, and in our tests on three chalcogenides of divalent europium, whose gaps start from 4f levels, HSE06 was 1 to 1.5 eV narrower than the measured gap."}, "notes": ["The least direct gap is taken within one spin.", "HSE06's band edges were sought on its k-mesh, at points where the ground state's bands lie at or near their edges, and where its own levels pointed to a narrower gap. So a place that symmetry doesn't fix is usually taken from those bands, and is only rough.", "HSE06 with spin–orbit coupling isn't set up here for magnets.", "Spin–orbit coupling, which is left out, splits a partly filled f shell, and may change this gap markedly.", "Coordinates of k are in the reciprocal axes of the conventional cell.", "The remaining notes are on the crystal's structure and ground state.", "r²SCAN can make the volume of a compound of divalent Eu 5% too small. It also binds trivalent Eu too weakly, by about 0.6 eV for each Eu atom beyond its usual error, in our test against measurement.", "r²SCAN can choose the wrong magnetic order in a metal."], "caution": "Some of these results are doubtful; see the notes after them.", "values": {"band_gap_eV": 1.62, "gap_type": "indirect", "valence_top_at": "Z", "conduction_bottom_at": "near k = (0.5, 0.5, 0.17)", "least_direct_gap_eV": 1.67, "least_direct_gap_at": "Z", "band_gap_with_spin_orbit_eV": null}, "structure": {"cell": {"a": 6.7, "c": 5.905}, "sites": [["Ba", "2a", 0, 0, 0], ["Eu", "4h", 0.1767, 0.6767, 0.5], ["Pt", "2c", 0, 0.5, 0], ["O", "2b", 0, 0, 0.5], ["O", "8i", 0.1392, 0.3571, 0.2495]], "relaxed_in": "r²SCAN", "starting_structure": "a measured one from the Crystallography Open Database"}, "ground_state": {"method": "r²SCAN", "program": "dft", "energy_above_hull_meV_per_atom": 0, "band_gap_eV": 0.0, "band_gap_with_spin_orbit_eV": 0.0, "magnetic_order": "ferromagnetic"}, "notes_on_the_results": {"notes": ["Both edges belong to the majority spin.", "HSE06 can hold up moments and open a false gap in a compound of a 4d or 5d metal that is really a metal, as many ruthenates and molybdates are.", "The structure was relaxed as a metal's, since r²SCAN leaves it no gap.", "The remaining notes are on the crystal's structure and ground state.", "The crystal's structure is within 0.1 Å of space group P4/mbm.", "Its Eu has a moment of about 6 μB, which marks it as trivalent, or nearly so. The real trivalent ion has no moment in its ground state, since its orbital moment, which is left out here, cancels its spin. r²SCAN also puts its one empty majority-spin 4f level at or just above the Fermi level, which closes any real gap or makes it far too narrow.", "r²SCAN puts europium's filled 4f states too high, which often closes a gap, and then makes its magnetic order unreliable. In that functional the crystal's electrons nearly fill whole bands, so the real one may well be a semiconductor."]}, "run_times": {"this_property": ["HSE06 single point with band energies (18 atoms, 54 k-points, bands at 8 k-points, spin-polarised): 2.6 min on 16 vCPUs (AMD EPYC)."]}}